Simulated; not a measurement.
{"series": "Ions by the loss of X from Ge(NH2)X3, in the gas", "what_changes": "the ligand X", "about": "These values are gathered from the members' own records, and the series may have further members that aren't given here. A pair of members is compared in the methods that have both. The methods disagree on it if two put it in opposite orders, each by more than any stated margin, and it's otherwise too close to tell if one is within that margin. Signs are counted likewise. A percentage is null where the mean size is within the margin. Agreement between methods doesn't show that they're right.", "quantities": [{"quantity": "the threshold at 0 K of dissociative attachment, with the electron on what is lost, in eV", "methods_and_checks": ["A threshold is the least energy that an electron has to bring for the parts at rest, with no barrier or resonance calculated, and a negative one means that the step gives out energy. Single points in PySCF, in a triple-zeta basis with diffuse functions (quadruple zeta for CCSD(T)), on ωB97X-D3(BJ) structures, with a shared spin–orbit shift and, unless the value is vertical, zero-point energy. A member may never have been made. Each ion has the lowest form that any start reached. Other isomers weren't searched for, and may lie lower. Thresholds of attachment aren't checked against measurements."], "members": [{"member": "e⁻ + GeH3(NH2) → GeH2(NH2) + H⁻ (X = H)", "ωB97M-V": 2.64, "PBE0-D3(BJ)": 2.7, "r²SCAN-D4": 2.6, "B2GP-PLYP-D3(BJ)": 2.86, "CCSD(T)": 2.76}, {"member": "e⁻ + GeMe3(NH2) → GeMe2(NH2) + CH3⁻ (X = Me)", "ωB97M-V": 3.27, "PBE0-D3(BJ)": 3.29, "r²SCAN-D4": 3.15, "B2GP-PLYP-D3(BJ)": 3.33, "CCSD(T)": 3.33}, {"member": "e⁻ + GeF3(NH2) → GeF2(NH2) + F⁻ (X = F)", "ωB97M-V": 1.98, "PBE0-D3(BJ)": 1.94, "r²SCAN-D4": 1.93, "B2GP-PLYP-D3(BJ)": 2.01, "CCSD(T)": 2.16}, {"member": "e⁻ + GeCl3(NH2) → GeCl2(NH2) + Cl⁻ (X = Cl)", "ωB97M-V": 0.27, "PBE0-D3(BJ)": 0.27, "r²SCAN-D4": 0.17, "B2GP-PLYP-D3(BJ)": 0.33, "CCSD(T)": 0.39}], "agreement": {"margin": 0.05, "all methods": {"on_each_member's_sign": {"agree": 4, "disagree": 0}, "on_each_pair's_order": {"agree": 6, "disagree": 0}}, "PBE0-D3(BJ) against ωB97M-V": {"on_each_member's_sign": {"agree": 4, "disagree": 0}, "on_each_pair's_order": {"agree": 6, "disagree": 0}, "mean_difference": 0.01, "mean_absolute_difference_as_percent_of_the_mean_size": 1.5, "mean_absolute_difference_in_changes_between_members_as_percent_of_their_mean_size": 3.3}, "r²SCAN-D4 against ωB97M-V": {"on_each_member's_sign": {"agree": 4, "disagree": 0}, "on_each_pair's_order": {"agree": 6, "disagree": 0}, "mean_difference": -0.0775, "mean_absolute_difference_as_percent_of_the_mean_size": 3.8, "mean_absolute_difference_in_changes_between_members_as_percent_of_their_mean_size": 3.0}, "B2GP-PLYP-D3(BJ) against ωB97M-V": {"on_each_member's_sign": {"agree": 4, "disagree": 0}, "on_each_pair's_order": {"agree": 6, "disagree": 0}, "mean_difference": 0.0925, "mean_absolute_difference_as_percent_of_the_mean_size": 4.5, "mean_absolute_difference_in_changes_between_members_as_percent_of_their_mean_size": 5.9}, "CCSD(T) against ωB97M-V": {"on_each_member's_sign": {"agree": 4, "disagree": 0}, "on_each_pair's_order": {"agree": 6, "disagree": 0}, "mean_difference": 0.12, "mean_absolute_difference_as_percent_of_the_mean_size": 5.9, "mean_absolute_difference_in_changes_between_members_as_percent_of_their_mean_size": 3.7}}}, {"quantity": "the threshold at 0 K of dissociative ionisation, in eV", "methods_and_checks": ["A threshold is the least energy that an electron has to bring for the parts at rest, with no barrier or resonance calculated, and a negative one means that the step gives out energy. Single points in PySCF, in a triple-zeta basis with diffuse functions (quadruple zeta for CCSD(T)), on ωB97X-D3(BJ) structures, with a shared spin–orbit shift and, unless the value is vertical, zero-point energy. A member may never have been made. Each ion has the lowest form that any start reached. Other isomers weren't searched for, and may lie lower. The check that follows covers only the members that are marked as within it. On 16 measured thresholds of dissociative ionisation (of halomethanes, three hydrides and three carbonyls), ωB97M-V is off by a mean of 0.25 eV (2.1%), which passes the limit of 3% that was set beforehand, as do its trends."], "members": [{"member": "e⁻ + GeH3(NH2) → GeH2(NH2)⁺ + H + 2 e⁻ (X = H)", "ωB97M-V": 10.21, "PBE0-D3(BJ)": 10.17, "r²SCAN-D4": 10.25, "B2GP-PLYP-D3(BJ)": 10.15, "CCSD(T)": 10.28}, {"member": "e⁻ + GeMe3(NH2) → GeMe2(NH2)⁺ + CH3 + 2 e⁻ (X = Me)", "ωB97M-V": 9.24, "PBE0-D3(BJ)": 9.17, "r²SCAN-D4": 9.07, "B2GP-PLYP-D3(BJ)": 9.19, "CCSD(T)": 9.33}, {"member": "e⁻ + GeF3(NH2) → GeF2(NH2)⁺ + F + 2 e⁻ (X = F)", "ωB97M-V": 13.8, "PBE0-D3(BJ)": 13.7, "r²SCAN-D4": 13.83, "B2GP-PLYP-D3(BJ)": 13.82, "CCSD(T)": 13.92}, {"member": "e⁻ + GeCl3(NH2) → GeCl2(NH2)⁺ + Cl + 2 e⁻ (X = Cl)", "ωB97M-V": 11.52, "PBE0-D3(BJ)": 11.51, "r²SCAN-D4": 11.55, "B2GP-PLYP-D3(BJ)": 11.47, "CCSD(T)": 11.53}], "agreement": {"margin": 0.05, "all methods": {"on_each_member's_sign": {"agree": 4, "disagree": 0}, "on_each_pair's_order": {"agree": 6, "disagree": 0}}, "PBE0-D3(BJ) against ωB97M-V": {"on_each_member's_sign": {"agree": 4, "disagree": 0}, "on_each_pair's_order": {"agree": 6, "disagree": 0}, "mean_difference": -0.055, "mean_absolute_difference_as_percent_of_the_mean_size": 0.5, "mean_absolute_difference_in_changes_between_members_as_percent_of_their_mean_size": 2.0}, "r²SCAN-D4 against ωB97M-V": {"on_each_member's_sign": {"agree": 4, "disagree": 0}, "on_each_pair's_order": {"agree": 6, "disagree": 0}, "mean_difference": -0.0175, "mean_absolute_difference_as_percent_of_the_mean_size": 0.6, "mean_absolute_difference_in_changes_between_members_as_percent_of_their_mean_size": 4.2}, "B2GP-PLYP-D3(BJ) against ωB97M-V": {"on_each_member's_sign": {"agree": 4, "disagree": 0}, "on_each_pair's_order": {"agree": 6, "disagree": 0}, "mean_difference": -0.035, "mean_absolute_difference_as_percent_of_the_mean_size": 0.4, "mean_absolute_difference_in_changes_between_members_as_percent_of_their_mean_size": 1.6}, "CCSD(T) against ωB97M-V": {"on_each_member's_sign": {"agree": 4, "disagree": 0}, "on_each_pair's_order": {"agree": 6, "disagree": 0}, "mean_difference": 0.0725, "mean_absolute_difference_as_percent_of_the_mean_size": 0.6, "mean_absolute_difference_in_changes_between_members_as_percent_of_their_mean_size": 2.3}}}, {"quantity": "the threshold at 0 K of dissociative attachment, with the electron on what remains, in eV", "methods_and_checks": ["A threshold is the least energy that an electron has to bring for the parts at rest, with no barrier or resonance calculated, and a negative one means that the step gives out energy. Single points in PySCF, in a triple-zeta basis with diffuse functions (quadruple zeta for CCSD(T)), on ωB97X-D3(BJ) structures, with a shared spin–orbit shift and, unless the value is vertical, zero-point energy. A member may never have been made. Each ion has the lowest form that any start reached. Other isomers weren't searched for, and may lie lower. Thresholds of attachment aren't checked against measurements."], "members": [{"member": "e⁻ + GeH3(NH2) → GeH2(NH2)⁻ + H (X = H)", "ωB97M-V": 2.0, "PBE0-D3(BJ)": 1.98, "r²SCAN-D4": 1.98, "B2GP-PLYP-D3(BJ)": 2.06, "CCSD(T)": 2.07}, {"member": "e⁻ + GeMe3(NH2) → GeMe2(NH2)⁻ + CH3 (X = Me)", "ωB97M-V": 2.09, "PBE0-D3(BJ)": 2.12, "r²SCAN-D4": 1.91, "B2GP-PLYP-D3(BJ)": 2.11, "CCSD(T)": 2.1}, {"member": "e⁻ + GeF3(NH2) → GeF2(NH2)⁻ + F (X = F)", "ωB97M-V": 2.46, "PBE0-D3(BJ)": 2.48, "r²SCAN-D4": 2.58, "B2GP-PLYP-D3(BJ)": 2.59, "CCSD(T)": 2.67}, {"member": "e⁻ + GeCl3(NH2) → GeCl2(NH2)⁻ + Cl (X = Cl)", "ωB97M-V": 0.71, "PBE0-D3(BJ)": 0.81, "r²SCAN-D4": 0.8, "B2GP-PLYP-D3(BJ)": 0.77, "CCSD(T)": 0.79}], "agreement": {"margin": 0.05, "all methods": {"on_each_member's_sign": {"agree": 4, "disagree": 0}, "on_each_pair's_order": {"agree": 5, "disagree": 1}}, "PBE0-D3(BJ) against ωB97M-V": {"on_each_member's_sign": {"agree": 4, "disagree": 0}, "on_each_pair's_order": {"agree": 6, "disagree": 0}, "mean_difference": 0.0325, "mean_absolute_difference_as_percent_of_the_mean_size": 2.3, "mean_absolute_difference_in_changes_between_members_as_percent_of_their_mean_size": 6.9}, "r²SCAN-D4 against ωB97M-V": {"on_each_member's_sign": {"agree": 4, "disagree": 0}, "on_each_pair's_order": {"agree": 5, "disagree": 1}, "mean_difference": 0.0025, "mean_absolute_difference_as_percent_of_the_mean_size": 5.6, "mean_absolute_difference_in_changes_between_members_as_percent_of_their_mean_size": 18.9}, "B2GP-PLYP-D3(BJ) against ωB97M-V": {"on_each_member's_sign": {"agree": 4, "disagree": 0}, "on_each_pair's_order": {"agree": 5, "disagree": 0, "too_close_to_tell": 1}, "mean_difference": 0.0675, "mean_absolute_difference_as_percent_of_the_mean_size": 3.7, "mean_absolute_difference_in_changes_between_members_as_percent_of_their_mean_size": 6.2}, "CCSD(T) against ωB97M-V": {"on_each_member's_sign": {"agree": 4, "disagree": 0}, "on_each_pair's_order": {"agree": 5, "disagree": 0, "too_close_to_tell": 1}, "mean_difference": 0.0925, "mean_absolute_difference_as_percent_of_the_mean_size": 5.1, "mean_absolute_difference_in_changes_between_members_as_percent_of_their_mean_size": 11.4}}}]}